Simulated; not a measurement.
{"title": "On LaF₃(0001), TiCl₄ hands one Cl to one La atom, and leaves with one of the surface's halogen atoms", "sort": "barrier of a ligand exchange", "process": "A model of a step in thermal atomic layer etching. Materials and reagents are varied systematically, so this pair needn't be a known or workable etch.", "equation": "F* + TiCl₄ → Cl* + TiFCl₃", "notation": "A star marks what is bound to the surface. Each gas is the one written molecule, though some would condense or form dimers, as those of Al and Ga do strongly.", "surface": "LaF₃(0001). The reacting atom is one of the top La atoms, chosen for its low coordination. It starts with 9 F as neighbours, of which no F is terminal. Only paths that hand the ligand to that atom were searched.", "series": [{"series": "On fluorides and fluorinated surfaces, TiCl₄ hands one Cl to a metal atom, and leaves with one of the surface's halogen atoms", "what_changes": "the surface", "here": "LaF₃(0001)"}, {"series": "On LaF₃(0001), a reagent hands one Cl to one La atom, and leaves with one of the surface's halogen atoms", "what_changes": "the reagent", "here": "TiCl₄"}, {"series": "On LaF₃(0001), MCl₄ hands one Cl to one La atom, and leaves with one of the surface's halogen atoms", "what_changes": "the central atom M", "here": "Ti"}, {"series": "On LaF₃(0001), TiCl₄ hands one Cl after another to one La atom", "what_changes": "the number that the atom has already", "here": 0}, {"series": "On LaF₃(0001), TiL₄ hands one L to one La atom, and leaves with one of the surface's halogen atoms", "what_changes": "the ligand L", "here": "Cl"}], "method": {"slab": "The slab was cut from the crystal, at r²SCAN+rVV10's lattice, as a stoichiometric and nonpolar one whose ending the learned potential PET-MAD chose. Both its sides were relaxed in r²SCAN+rVV10 before its lowest atoms were held. For this record DFT relaxed all but the 24 held atoms of the slab's 108 (La₂₇F₈₁), in a periodic cell of 12.39 by 12.39 Å at 60° (1.33 nm²) that is 27.5 Å high.", "dft": "Plane-wave PAW DFT, with a cutoff of 570 eV (around which the plane waves fade out), the Γ point alone, Gaussian smearing of 0.02 eV and a dipole correction. Each gas is one molecule in a box, at the same cutoff. Structures were converged on r²SCAN+rVV10's own forces, to 0.03 eV/Å unless a doubt says otherwise, by our optimiser, in which a learned potential only chooses the next point. Each energy is then a single point with a search for lower electronic states, magnetic ones included. The values in HSE06-D3(BJ), rev-vdW-DF2, RPBE and ωB97M-V are such single points on r²SCAN+rVV10's structures, and not those methods' own minima or saddles. RPBE has no dispersion term, so can put a state that dispersion binds, as it does a large adsorbed molecule, far too high.", "search": "Paths were searched with the potential PET-MAD (PET-MAD-S 1.6, learned from r²SCAN without spin), with D3(BJ) added. From 64 choices of reacting atoms it relaxed 201 poses with the bonds half made, tried to climb from 26 of them to saddles, and drove the bonds from 20 other starts, and found 18 paths, repeats included. The choices were of these sorts: Ti goes to a bridging F of the same La atom; Ti goes to a bridging F that isn't bonded to that La atom. 3 of the lowest paths were then tried in the DFT run that was kept. The record gives one that runs downhill from the gas if there is one, and otherwise the lowest, preferring those without side reactions. Each saddle has a negative curvature in DFT, and was followed down on both sides. A lower path, or another reaction altogether, may exist. Any barrier between the gas and the path's start wasn't searched for in DFT. Where a path's products lie above its saddle, it was ranked mostly by their energy in the potential. The potential also searched for deeper bound states, from about 30 starts in which the ligand had already passed. In r²SCAN+rVV10, none had a rise to the products over 0.1 eV above the path's largest.", "zero_point_terms": "They are harmonic, from the vibrations of 8 atoms at and around the reacting bonds, with all the others held.", "warnings": "The optimiser's points go through the program's interface for dynamics, which can warn of a trajectory's energy whenever the search jumps to an unrelated structure. A real change of electronic state at a given structure shows against its single point, and is then listed as a doubt."}, "known_errors": ["This sort missed our check against the temperatures at which chlorosilanes begin to exchange Cl for F on fluoride powders, which tests only an order. Over 14 cases, the path's highest point over the free reagent in r²SCAN+rVV10 put 16 of 22 like pairs (73%) in the measured order, where the mark was 75% and chance gives 50%. No other reagent or sort of surface was tested. Si(CH₃)₄, which doesn't react, lay above SiCl₄ on 5 of the 5 fluorides that have both values, where the mark was 5 of 6. No single step's measured barrier was found.", "A search with twice the effort and another seed led DFT to a highest saddle or a product over 0.1 eV lower in 8 of 28 repeated cases (by up to 1.19 eV), and to another sort of outcome in 3. On bare oxides alone, it found a lower one in 4 of 7. A finer k-mesh changed 14 cases' energies by 0.003 eV on average (0.4% of their mean size), and by at most 0.01.", "Molecules and crystals passed our check of the changes between like cases, against measured or tabulated enthalpies, which include the vibrations that these energies lack. r²SCAN+rVV10's mean errors, with their shares of the enthalpies' mean size, were 0.17 eV (5%) for 19 sublimations of halides, 0.10 eV (9%) for 13 gaseous dimers and adducts, 0.31 eV (33%) for 9 gas reactions that each exchange two to four F for Cl (half of it from InF₃ alone) and 0.33 eV (35%) for 4 reactions that form gaseous acetylacetonates. In the first two groups its values mostly lie above the enthalpies. On r²SCAN+rVV10's structures the four shares were 4, 8, 50 and 52% in HSE06-D3(BJ); 11, 10, 39 and 46% in rev-vdW-DF2; 43, 42, 41 and 53% in RPBE; 4, 5, 35 and 24% in ωB97M-V.", "Energies are electronic ones, extrapolated to no smearing, with no zero-point, thermal or entropy terms and no spin–orbit coupling. They hold for this slab and coverage, and the slab's size wasn't varied for this case."], "doubts": ["Some of these results are doubtful; see the notes after them."], "reacting_bonds": {"site_and_mechanism": "Ti goes to a bridging F of the same La atom", "bonds_to_form": ["Cl111–La27", "Ti109–F98"], "bonds_to_break": ["Ti109–Cl111"], "bonds_free_to_break_or_stay": ["F98–La27"]}, "outcome": "One saddle was found on the path. The step's largest rise is from the path's end to the products apart.", "values": [{"quantity": "barrier", "definition": "The energy of the saddle less that of the adsorbed complex. The path itself starts 0.09 eV above the latter, and no barrier between those two was calculated.", "eV": {"r²SCAN+rVV10": 0.43, "HSE06-D3(BJ)": 0.34, "rev-vdW-DF2": 0.42, "RPBE": 0.34, "ωB97M-V": 0.41}, "agreement": "The slab's 4 methods with dispersion span 0.09 eV, or 21% of r²SCAN+rVV10's value.", "zero_point_term_to_add_eV": {"r²SCAN+rVV10": 0.0}}, {"quantity": "saddle's energy from the gas", "definition": "The energy of the saddle less that of the reactants apart. It's negative where the saddle lies below the gas's level.", "eV": {"r²SCAN+rVV10": -0.89, "HSE06-D3(BJ)": -1.09, "rev-vdW-DF2": -0.57, "RPBE": 0.54, "ωB97M-V": -0.93}, "agreement": "The slab's 4 methods with dispersion agree on the sign, and span 0.52 eV, or 58% of r²SCAN+rVV10's value. RPBE, without dispersion, has the opposite sign to r²SCAN+rVV10.", "zero_point_term_to_add_eV": {"r²SCAN+rVV10": 0.03}}, {"quantity": "reverse barrier", "definition": "The energy of the saddle less that of the path's end.", "eV": {"r²SCAN+rVV10": 0.78, "HSE06-D3(BJ)": 0.68, "rev-vdW-DF2": 0.68, "RPBE": 0.49, "ωB97M-V": 0.83}, "agreement": "The slab's 4 methods with dispersion span 0.15 eV, or 19% of r²SCAN+rVV10's value.", "zero_point_term_to_add_eV": {"r²SCAN+rVV10": -0.01}}, {"quantity": "largest rise", "definition": "Each method's own largest rise from one state to a later one, between the reactants and the products, among the states that it calculated. In r²SCAN+rVV10 it's from the path's end to the products apart.", "eV": {"r²SCAN+rVV10": 1.3, "HSE06-D3(BJ)": 1.33, "rev-vdW-DF2": 0.94, "RPBE": 0.54, "ωB97M-V": 1.29}, "agreement": "The slab's 4 methods with dispersion span 0.39 eV, or 30% of r²SCAN+rVV10's value.", "zero_point_term_to_add_eV": {"r²SCAN+rVV10": -0.02}}, {"quantity": "adsorption energy", "definition": "The energy of the adsorbed complex less that of the reactants apart. It's negative where the gas binds. That state is a chemically bound adduct, with Ti109–F99 formed. Only places near the reacting sites were searched.", "eV": {"r²SCAN+rVV10": -1.31, "HSE06-D3(BJ)": -1.43, "rev-vdW-DF2": -0.99, "RPBE": 0.19, "ωB97M-V": -1.33}, "agreement": "The slab's 4 methods with dispersion agree on the sign, and span 0.44 eV, or 34% of r²SCAN+rVV10's value. RPBE, without dispersion, has the opposite sign to r²SCAN+rVV10.", "zero_point_term_to_add_eV": {"r²SCAN+rVV10": 0.03}}, {"quantity": "reaction energy", "definition": "The energy of the products apart less that of the reactants apart. It's negative where the step releases energy. The surface after was relaxed from this path's end, and may not be in its lowest form.", "eV": {"r²SCAN+rVV10": -0.37, "HSE06-D3(BJ)": -0.44, "rev-vdW-DF2": -0.31, "RPBE": -0.19, "ωB97M-V": -0.46}, "agreement": "The slab's 4 methods with dispersion agree on the sign, and span 0.15 eV, or 41% of r²SCAN+rVV10's value. RPBE, without dispersion, has the same sign as r²SCAN+rVV10.", "zero_point_term_to_add_eV": {"r²SCAN+rVV10": 0.01}}, {"quantity": "reaction energy before anything leaves", "definition": "The energy of the path's end less that of the reactants apart.", "eV": {"r²SCAN+rVV10": -1.67, "HSE06-D3(BJ)": -1.78, "rev-vdW-DF2": -1.25, "RPBE": 0.05, "ωB97M-V": -1.75}, "agreement": "The slab's 4 methods with dispersion agree on the sign, and span 0.53 eV, or 32% of r²SCAN+rVV10's value. RPBE, without dispersion, has the opposite sign to r²SCAN+rVV10.", "zero_point_term_to_add_eV": {"r²SCAN+rVV10": 0.03}}, {"quantity": "desorption energy of what leaves", "definition": "The energy of the products apart less that of the path's end. It includes the surface's relaxation afterwards, and no barrier to it was searched for.", "eV": {"r²SCAN+rVV10": 1.3, "HSE06-D3(BJ)": 1.33, "rev-vdW-DF2": 0.94, "RPBE": -0.25, "ωB97M-V": 1.29}, "agreement": "The slab's 4 methods with dispersion agree on the sign, and span 0.39 eV, or 30% of r²SCAN+rVV10's value. RPBE, without dispersion, has the opposite sign to r²SCAN+rVV10.", "zero_point_term_to_add_eV": {"r²SCAN+rVV10": -0.02}}], "rate_constants": {"about": "log₁₀ of rates in s⁻¹ over one saddle at one site, by harmonic transition-state theory. Each takes its method's energies, and r²SCAN+rVV10's quantum vibrations of the atoms that the zero-point terms cover, with those under 50 cm⁻¹ raised to that. The spread is that of the methods with dispersion. It isn't the whole error, since tunnelling, other paths, anharmonic motion and the other atoms' entropy are left out. None is given where a barrier is too low for the theory, or from a molecule that the method binds by under 3kT. They haven't been checked against measurements, and aren't rates of growth or etching.", "tables": [{"of": "From the gas over the saddle. It's for a free site and an ideal gas at 1 Torr, and holds while adsorbed molecules mostly desorb again. None is given where they would mostly fill the site. The products lie above this saddle, so the whole step can be far slower.", "rates": [{"celsius": 350, "log10_per_second": {"r²SCAN+rVV10": null, "HSE06-D3(BJ)": null, "rev-vdW-DF2": 4.2, "RPBE": -4.7, "ωB97M-V": null}}]}, {"of": "From the adsorbed complex over the saddle. The molecule can desorb instead, so this doesn't rank gases by how readily they react. The products lie above this saddle, so the whole step can be far slower.", "rates": [{"celsius": 150, "log10_per_second": {"r²SCAN+rVV10": 7.1, "HSE06-D3(BJ)": 8.1, "rev-vdW-DF2": 7.2, "RPBE": null, "ωB97M-V": 7.3}, "spread_in_decades": 1.0}, {"celsius": 250, "log10_per_second": {"r²SCAN+rVV10": 8.0, "HSE06-D3(BJ)": 8.9, "rev-vdW-DF2": 8.1, "RPBE": null, "ωB97M-V": 8.2}, "spread_in_decades": 0.9}, {"celsius": 350, "log10_per_second": {"r²SCAN+rVV10": 8.7, "HSE06-D3(BJ)": 9.4, "rev-vdW-DF2": 8.8, "RPBE": null, "ωB97M-V": 8.9}, "spread_in_decades": 0.7}]}, {"of": "Backwards from the path's end over the saddle. The molecule can desorb instead, so this doesn't rank gases by how readily they react.", "rates": [{"celsius": 150, "log10_per_second": {"r²SCAN+rVV10": 2.9, "HSE06-D3(BJ)": 4.1, "rev-vdW-DF2": 4.1, "RPBE": null, "ωB97M-V": 2.4}, "spread_in_decades": 1.7}, {"celsius": 250, "log10_per_second": {"r²SCAN+rVV10": 4.7, "HSE06-D3(BJ)": 5.6, "rev-vdW-DF2": 5.6, "RPBE": null, "ωB97M-V": 4.3}, "spread_in_decades": 1.3}, {"celsius": 350, "log10_per_second": {"r²SCAN+rVV10": 5.9, "HSE06-D3(BJ)": 6.7, "rev-vdW-DF2": 6.7, "RPBE": null, "ωB97M-V": 5.5}, "spread_in_decades": 1.2}]}]}, "notes": ["The bond Ti109–F98 is already made at the path's start, so the reagent is chemically bound there, and any barrier to that bond's forming is unknown.", "The first search's path had its top at -0.89 eV from the reactants apart in r²SCAN+rVV10, and a saddle at which none of the step's bonds was clearly changing. So the search was repeated from another seed. That gave a path whose saddles and end reach -0.69 eV, and whose reaction energy is -0.37 eV. It may have had no saddle, or a higher start. It was less sound or not clearly better, so this record gives the first. The first's reaction energy is -0.37 eV."], "states": {"about": "All of these are r²SCAN+rVV10's, unless a key names another method. An atom's number is its place in the cell, and a bonded neighbour is any atom within about 1.3 times the sum of the covalent radii, which at a saddle can be a mere contact. Energies count from the surface before the step, with any arriving gas far away. An imaginary wavenumber is from DFT's curvature along a direction that the optimiser's model gave, so its size is a lower limit. A slab's gap and edges are those of the whole thin slab at its k-points, surface states and underside included, so they aren't the material's own. Where a molecule has no bound empty level, its LUMO is a state of its box. The dipole is the whole cell's, and is positive where its positive end is on top.", "in_order": [{"state": "the surface before the step", "is": "a minimum", "lengths_Å": {"F98–La27": 2.37}, "bonded_neighbours_Å": {"La27": "9 F at 2.37 to 2.97", "F98": "La27 2.37, La7 2.42"}, "bader_charges_e": {"La27": 2.39, "F98": -0.79}, "gap_eV": {"r²SCAN+rVV10": 6.93, "HSE06-D3(BJ)": 9.03}, "band_edges_from_the_vacuum_eV": {"r²SCAN+rVV10": {"highest_filled": -8.97, "lowest_empty": -2.04}, "HSE06-D3(BJ)": {"highest_filled": -10.03, "lowest_empty": -1.0}}, "dipole_e_Å": 0.01}, {"state": "the arriving gas", "is": "a molecule of TiCl₄", "lengths_Å": {"Ti109–Cl111": 2.17}, "bonded_neighbours_Å": {"Ti109": "Cl110 2.17, Cl113 2.17, Cl112 2.17, Cl111 2.17", "Cl111": "Ti109 2.17"}, "bader_charges_e": {"Ti109": 2.03, "Cl111": -0.51}, "homo_lumo_gap_eV": {"r²SCAN+rVV10": 4.07, "HSE06-D3(BJ)": 5.11}}, {"state": "the adsorbed complex", "is": "a minimum off the path, the lowest that was found with the gas whole, which may lie at another site", "energy_eV": -1.31, "lengths_Å": {"Ti109–Cl111": 2.19, "Ti109–F99": 1.99, "Cl113–La14": 3.13}, "bonded_neighbours_Å": {"La14": "9 F at 2.40 to 2.93, Cl113 3.13", "F99": "Ti109 1.99, La14 2.58, La27 2.58", "Ti109": "F99 1.99, Cl111 2.19, Cl112 2.20, Cl110 2.27, Cl113 2.28", "Cl111": "Ti109 2.19", "Cl113": "Ti109 2.28, La14 3.13"}, "bader_charges_e": {"La14": 2.39, "F99": -0.78, "Ti109": 2.12, "Cl111": -0.49, "Cl113": -0.57, "sum over the atoms from the gas": -0.01}, "gap_eV": {"r²SCAN+rVV10": 3.37, "HSE06-D3(BJ)": 4.44}, "dipole_e_Å": -0.3, "other_bonds_since_the_reactants": "La14–Cl113, La15–Cl112, La27–Cl110 and F99–Ti109 formed"}, {"state": "the path's start", "is": "a minimum", "energy_eV": -1.23, "lengths_Å": {"Cl111–La27": 2.96, "Ti109–F98": 2.07, "Ti109–Cl111": 2.35, "F98–La27": 2.6}, "other_bonds_since_the_reactants": "La3–F94, La7–Cl110, La14–F96, La15–F99 and F92–Ti109 formed, and La27–F99 parted"}, {"state": "the saddle", "is": "a saddle", "energy_eV": -0.89, "lengths_Å": {"Cl111–La27": 2.88, "Ti109–F98": 1.95, "Ti109–Cl111": 2.48, "F98–La27": 3.71}, "angles_deg": {"Ti109–Cl111–La27": 116, "F98–La27–Cl111": 48, "Cl111–Ti109–F98": 76, "La27–F98–Ti109": 102}, "imaginary_wavenumber_per_cm": 46, "bonded_neighbours_Å": {"La27": "F85 2.34, F86 2.41, F83 2.43, F87 2.44, F75 2.45, F84 2.47, F65 2.69, Cl111 2.88", "F98": "Ti109 1.95, La7 2.36", "Ti109": "F98 1.95, F92 2.09, Cl113 2.19, Cl112 2.24, Cl110 2.30, Cl111 2.48", "Cl111": "Ti109 2.48, La27 2.88"}, "bader_charges_e": {"La27": 2.36, "F98": -0.74, "Ti109": 2.19, "Cl111": -0.66}, "gap_eV": {"r²SCAN+rVV10": 3.13, "HSE06-D3(BJ)": 4.21}, "dipole_e_Å": -0.79, "other_bonds_since_the_reactants": "La3–F94, La14–F96, La15–F99 and F92–Ti109 formed, and La27–F99 parted"}, {"state": "the path's end", "is": "a minimum", "energy_eV": -1.67, "lengths_Å": {"Cl111–La27": 2.92, "Ti109–F98": 1.85, "Ti109–Cl111": 2.97, "F98–La27": 5.4}, "bonded_neighbours_Å": {"La27": "8 F at 2.39 to 2.82, Cl111 2.92", "F98": "Ti109 1.85, La7 2.56", "Ti109": "F98 1.85, F92 2.00, Cl113 2.18, Cl110 2.22, Cl112 2.30, Cl111 2.97", "Cl111": "La27 2.92, La7 3.04, Ti109 2.97"}, "bader_charges_e": {"La27": 2.37, "F98": -0.68, "Ti109": 2.21, "Cl111": -0.73}, "gap_eV": {"r²SCAN+rVV10": 3.38, "HSE06-D3(BJ)": 4.44}, "dipole_e_Å": -0.44, "other_bonds_since_the_reactants": "La7–Cl111, La14–F96, La14–Cl112, La15–F99, La16–Cl110 and F92–Ti109 formed"}, {"state": "the surface after the step", "is": "a minimum", "lengths_Å": {"Cl111–La27": 2.92}, "bonded_neighbours_Å": {"La27": "8 F at 2.42 to 2.84, Cl111 2.92", "Cl111": "La27 2.92, La7 3.07, La19 3.11"}, "bader_charges_e": {"La27": 2.37, "Cl111": -0.75}, "gap_eV": {"r²SCAN+rVV10": 5.92, "HSE06-D3(BJ)": 7.68}, "band_edges_from_the_vacuum_eV": {"r²SCAN+rVV10": {"highest_filled": -8.19, "lowest_empty": -2.27}, "HSE06-D3(BJ)": {"highest_filled": -8.84, "lowest_empty": -1.16}}, "dipole_e_Å": -0.13, "other_bonds_since_the_reactants": "La7–Cl111 and La19–Cl111 formed"}, {"state": "the leaving gas", "is": "a molecule of TiCl₃F", "lengths_Å": {"Ti109–F98": 1.74}, "bonded_neighbours_Å": {"F98": "Ti109 1.74", "Ti109": "F98 1.74, Cl110 2.18, Cl112 2.18, Cl113 2.18"}, "bader_charges_e": {"F98": -0.59, "Ti109": 2.13}, "homo_lumo_gap_eV": {"r²SCAN+rVV10": 4.17, "HSE06-D3(BJ)": 5.21}}]}, "structures": {"about": "Positions in Å of the reacting groups and the atoms that hold them, with the vacuum along +z. The minima and saddles are r²SCAN+rVV10's. The slab is periodic in its plane, so two bonded atoms may be printed a cell apart.", "the path's start": "La7 6.06 -1.17 14.45; La14 1.96 -1.19 14.51; La16 4.13 -5.01 14.49; La27 4.11 2.39 14.47; F92 3.83 -0.92 16.19; F98 5.66 0.84 15.87; Ti109 4.85 0.10 17.63; Cl110 6.31 -1.75 17.31; Cl111 3.56 2.05 17.35; Cl112 3.59 -0.76 19.20; Cl113 6.39 1.13 18.83", "the saddle": "La7 6.08 -1.26 14.46; La14 1.95 -1.21 14.53; La16 4.10 -4.99 14.51; La27 4.09 2.41 14.46; F92 4.00 -1.45 15.89; F98 6.01 -0.04 16.48; Ti109 4.66 -0.70 17.73; Cl110 5.75 -2.73 17.66; Cl111 3.91 1.61 17.22; Cl112 2.60 -1.27 18.37; Cl113 5.54 -0.08 19.63", "the path's end": "La7 6.20 -1.17 14.48; La14 2.00 -1.26 14.54; La16 4.09 -4.92 14.54; La27 4.02 2.31 14.46; F92 4.18 -2.03 15.68; F98 6.28 -1.93 16.92; Ti109 4.57 -1.89 17.64; Cl110 4.30 -4.09 17.82; Cl111 5.29 0.80 16.61; Cl112 2.39 -1.18 17.67; Cl113 5.11 -1.26 19.65"}, "notes_on_the_results": {"doubts": ["By the path's start, La3–F94 and La14–F96 formed too. The equation doesn't show that, and the energies include it.", "At the path's start F99 has already moved 1.1 Å, and bonded to a new metal atom. That move's saddle wasn't sought, and may be the higher one.", "At the saddle none of the step's own bonds is clearly forming or breaking: each is either well beyond a bond's length or little changed by the unstable mode, in which Cl110 moves most. So it's either a very loose saddle or that of another motion on the way, such as a group's turning. Values that rest on it are this path's, and a better path may lie lower."]}, "run_times": ["search for a molecule's low forms with the learned potential OrbMol-v2, 2 runs (5 atoms): 14 to 16 s each on 8 vCPUs (AMD EPYC).", "search for the step's paths with the learned potential PET-MAD and D3(BJ), 2 runs (113 atoms): 5,829 to 7,261 s each on 16 vCPUs (AMD EPYC, Intel Xeon).", "r²SCAN+rVV10 relaxation, with the learned potential PET-MAD choosing the steps, 15 runs (108 to 113 atoms): 36 to 168 s each on 16 vCPUs (AMD EPYC, Intel Xeon).", "r²SCAN+rVV10 single point, with a search for lower electronic states, 23 runs (108 to 113 atoms): 63 to 654 s each on 16 vCPUs (AMD EPYC, Intel Xeon, Intel Xeon 6975P-C).", "r²SCAN+rVV10 relaxation of a molecule in the DFT code, with the learned potential PET-MAD choosing the steps, 4 runs (5 atoms): 20 to 105 s each on 8 vCPUs (AMD EPYC, Intel Xeon).", "r²SCAN+rVV10 single point of a molecule in the DFT code, with a search for lower electronic states, 6 runs (5 atoms): 30 to 153 s each on 8 vCPUs (AMD EPYC, Intel Xeon).", "r²SCAN+rVV10 search for saddles and their ends in the DFT code, with the learned potential PET-MAD choosing the steps, 2 runs (113 atoms): 1,275 to 1,786 s each on 16 vCPUs (Intel Xeon).", "rev-vdW-DF2 single point of a molecule in the DFT code, with a search for lower electronic states, 4 runs (5 atoms): 15 to 27 s each on 8 vCPUs (AMD EPYC).", "RPBE single point of a molecule in the DFT code, with a search for lower electronic states, 4 runs (5 atoms): 8 to 14 s each on 8 vCPUs (AMD EPYC).", "HSE06-D3(BJ) single point of a molecule in the DFT code, with a search for lower electronic states, 2 runs (5 atoms): 21 to 23 s each on 8 vCPUs (AMD EPYC).", "ωB97M-V single point of a molecule in the DFT code, with a search for lower electronic states, 2 runs (5 atoms): 53 to 58 s each on 8 vCPUs (AMD EPYC).", "rev-vdW-DF2 single point, with a search for lower electronic states, 3 runs (108 atoms): 46 to 99 s each on 16 vCPUs (AMD EPYC).", "RPBE single point, with a search for lower electronic states, 3 runs (108 atoms): 44 to 88 s each on 16 vCPUs (AMD EPYC).", "HSE06-D3(BJ) single point, with a search for lower electronic states, 2 runs (108 atoms): 15 to 19 s each on one H200.", "ωB97M-V single point, with a search for lower electronic states, 3 runs (108 atoms): 28 to 39 s each on one H200.", "rev-vdW-DF2 single points on 4 structures in the DFT code, with a search for lower electronic states (113 atoms): 237 s on 16 vCPUs (AMD EPYC).", "RPBE single points on 4 structures in the DFT code, with a search for lower electronic states (113 atoms): 192 s on 16 vCPUs (AMD EPYC).", "HSE06-D3(BJ) single points on 4 structures in the DFT code, with a search for lower electronic states (113 atoms): 1,186 s on 16 vCPUs (AMD EPYC).", "ωB97M-V single points on 4 structures in the DFT code, with a search for lower electronic states (113 atoms): 6,026 s on 16 vCPUs (Intel Xeon).", "r²SCAN+rVV10 force constants by finite differences in the DFT code, 11 runs (108 to 113 atoms): 241 to 838 s each on 16 vCPUs (AMD EPYC, Intel Xeon, Intel Xeon 6975P-C).", "r²SCAN+rVV10 force constants by finite differences in the DFT code, 2 runs (5 atoms): 84 to 97 s each on 8 vCPUs (AMD EPYC).", "rev-vdW-DF2 single points on 5 structures in the DFT code, with a search for lower electronic states (113 atoms): 333 s on 16 vCPUs (Intel Xeon).", "RPBE single points on 5 structures in the DFT code, with a search for lower electronic states (113 atoms): 213 s on 16 vCPUs (AMD EPYC).", "HSE06-D3(BJ) single points on 5 structures in the DFT code, with a search for lower electronic states (113 atoms): 2,323 s on 16 vCPUs (Intel Xeon).", "ωB97M-V single points on 5 structures in the DFT code, with a search for lower electronic states (113 atoms): 9,855 s on 16 vCPUs (Intel Xeon).", "search for bound states with the learned potential PET-MAD and D3(BJ) (113 atoms): 345 s on 16 vCPUs (AMD EPYC).", "HSE06-D3(BJ) single point, with a search for lower electronic states (108 atoms): 15 s on one H100.", "search for low forms with the learned potential PET-MAD and D3(BJ) (108 atoms): 1,321 s on 16 vCPUs (AMD EPYC).", "r²SCAN+rVV10 relaxation of a molecule in the DFT code, with the learned potential OrbMol-v2 choosing the steps, 2 runs (5 atoms): 15 to 17 s each on 16 vCPUs (AMD EPYC).", "HSE06-D3(BJ) single point of a molecule in the DFT code, with a search for lower electronic states (5 atoms): 10 s on one H100.", "ωB97M-V single point of a molecule in the DFT code, with a search for lower electronic states, 2 runs (5 atoms): 13 to 16 s each on one H200.", "HSE06-D3(BJ) single point of a molecule in the DFT code, with a search for lower electronic states (5 atoms): 14 s on one H200."]}